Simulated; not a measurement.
{"material": "Rb4Au7Sn2", "space_group": "R-3m (166)", "method": "Plane-wave PAW DFT in our DFT code, on a perfect, fully ordered crystal, which may really be disordered, or stable only at another pressure or temperature. The main method, r²SCAN, relaxed it at 0 K within its space group, and searched its primitive cell for a lower electronic or magnetic state. Its Fermi surface is in r²SCAN, PBEsol, LAK (the meta-GGA of Lebeda, Aschebrock and Kümmel), HSE06 and r²SCAN with spin–orbit coupling, all from that structure and any moments, with no further search. Spin–orbit coupling is left out unless it's named. The interpolated bands were cut into sheets at a row of energies, for a thermal mean at 295 K, and Chambers's formula was summed over the electrons' semiclassical orbits on them, without magnetic breakdown. Except in any section on phonons, the scattering isn't calculated. Every state is assumed to have either the same mean free path λ or the same relaxation time, whose size then cancels from the weak-field Hall coefficient.", "definitions": "The Hall tensor R is that of E = (R B) × J, and is negative for electrons. Its mean is a third of its trace. The Hall density is 1/|eR|, from that mean, and counts the carriers only for a single round pocket. ρλ is the resistivity times an equal path, and its mean is that of the mean conductivity. The Hall mobility is the size of the mean R over the mean resistivity, so in an anisotropic metal it mixes directions. It's left out where the anisotropy is extreme, or puts it above the mobility for every choice of axes. The ballistic conductance is per area of the named plane. x lies along a, y in the plane of a and b, and z at right angles to both.", "tests": "Our tests, as shares of a Hall tensor's largest component (or of 0.5e-10 m³/C, if that is more), for assumed scattering: in the main method, finer meshes and sheets moved about 4,000 metals' tensors at 0 K by a median 0.3%, about one in 100 by over 10%, and the worst by 56%. Our own sum over the triangles stands in for the orbits where the usual sheets failed, where ρλ differs over tenfold between directions, or where the tensors at 0 and 295 K lie very far apart. In PBEsol, VASP with BoltzTraP2 repeated 131 cells of up to 8 atoms within a median 2.5% for equal paths and 5% for equal times, though a tenth were over about 20% off, and the worst 73%. The finer settings moved the mean transverse magnetoresistance at 100 T nm by a median 0.3% of itself and up to 20%, where it's over 0.001%. HSE06's k-mesh is twice as coarse as the others', and neither it nor the phonons' meshes were tested.", "lab_check": "Our Hall coefficients missed their lab check, which was fixed beforehand for equal paths. In 15 nonmagnetic compounds at room temperature, two of them silicides and none an aluminide, the main method's differed from the measured ones by a median 59%, with one sign wrong, and 5 of 14 elements' signs were wrong too. For equal times the compounds' differed by 57%, with no sign wrong. With the phonons' own scattering they differed by 39%, with no sign wrong, in the 14 that gave a value. Most of the measurements are of films or were read off figures, and three doubtful ones were left out. Other studies of three of our worst misses, which we looked for only afterwards, differ from those used by up to tenfold and lie nearer to ours, so these figures may overstate our errors up to twofold.", "with_the_phonons'_scattering": "Its phonons weren't calculated, so its stability is unchecked too.", "Hall_coefficient_at_295_K_for_assumed_scattering_1e-10_m3_C": {"r²SCAN": {"equal_mean_free_paths": {"field along a": -4.43, "field along c": -29.7, "mean": -12.8}, "equal_relaxation_times": {"field along a": -3.81, "field along c": -27.0, "mean": -11.5}}, "PBEsol": {"equal_mean_free_paths": {"field along a": -5.32, "field along c": -27.3, "mean": -12.6}, "equal_relaxation_times": {"field along a": -4.1, "field along c": -23.4, "mean": -10.5}}, "LAK": {"equal_mean_free_paths": {"field along a": -5.55, "field along c": -29.7, "mean": -13.6}, "equal_relaxation_times": {"field along a": -4.97, "field along c": -26.6, "mean": -12.2}}, "HSE06": {"equal_mean_free_paths": {"field along a": -6.51, "field along c": -35.4, "mean": -16.1}, "equal_relaxation_times": {"field along a": -4.95, "field along c": -28.8, "mean": -12.9}}, "r²SCAN with spin–orbit coupling": {"equal_mean_free_paths": {"field along a": -3.76, "field along c": -33.5, "mean": -13.7}, "equal_relaxation_times": {"field along a": -3.25, "field along c": -30.0, "mean": -12.2}}}, "its_mean_for_equal_paths": {"sign": "All 5 methods with a value have it negative, though they share that assumption.", "range_across_methods_1e-10_m3_C": 3.5, "as_percent_of_their_mean_size": 25.0}, "from_that_mean": {"r²SCAN": {"sign": "as of electrons", "Hall_density_1e22_per_cm3": 0.486, "Hall_density_per_atom": 0.148, "Hall_mobility_for_each_nm_of_path_cm2_V_s": 2.79}, "PBEsol": {"sign": "as of electrons", "Hall_density_1e22_per_cm3": 0.494, "Hall_density_per_atom": 0.15, "Hall_mobility_for_each_nm_of_path_cm2_V_s": 2.81}, "LAK": {"sign": "as of electrons", "Hall_density_1e22_per_cm3": 0.459, "Hall_density_per_atom": 0.14, "Hall_mobility_for_each_nm_of_path_cm2_V_s": 2.96}, "HSE06": {"sign": "as of electrons", "Hall_density_1e22_per_cm3": 0.387, "Hall_density_per_atom": 0.118, "Hall_mobility_for_each_nm_of_path_cm2_V_s": 3.35}, "r²SCAN with spin–orbit coupling": {"sign": "as of electrons", "Hall_density_1e22_per_cm3": 0.456, "Hall_density_per_atom": 0.139, "Hall_mobility_for_each_nm_of_path_cm2_V_s": 2.86}}, "by_band_in_r²SCAN_for_equal_paths": {"about": "The bands near the Fermi level, upwards in energy, but for those with next to no part. Two that a screw axis sticks together on a face of the zone count as one.", "bands": [{"percent_of_the_conductivity": 77.0, "part_of_the_mean_Hall_coefficient_1e-10_m3_C": 0.276}, {"percent_of_the_conductivity": 18.0, "part_of_the_mean_Hall_coefficient_1e-10_m3_C": -9.28}, {"percent_of_the_conductivity": 5.0, "part_of_the_mean_Hall_coefficient_1e-10_m3_C": -3.84}]}, "magnetoresistance": {"about": "The rise of the resistivity in a field, in % and to no finer than 0.001, for equal paths. It depends only on the field times the path. A mean is over fields and currents along x, y and z. These values have no lab check.", "transverse_mean": {"r²SCAN": {"100 T nm": 2.0, "1000 T nm": 42.0}, "PBEsol": {"100 T nm": 2.4, "1000 T nm": 51.0}, "LAK": {"100 T nm": 2.2, "1000 T nm": 45.0}, "HSE06": {"100 T nm": 2.1, "1000 T nm": 44.0}, "r²SCAN with spin–orbit coupling": {"100 T nm": 1.4, "1000 T nm": 36.0}}, "longitudinal_mean": {"r²SCAN": {"100 T nm": 1.2, "1000 T nm": 31.0}, "PBEsol": {"100 T nm": 1.5, "1000 T nm": 34.0}, "LAK": {"100 T nm": 1.3, "1000 T nm": 31.0}, "HSE06": {"100 T nm": 1.3, "1000 T nm": 31.0}, "r²SCAN with spin–orbit coupling": {"100 T nm": 0.93, "1000 T nm": 27.0}}, "in_r²SCAN_at_100_T_nm": {"field along x": {"current along x": 1.5, "current along y": 3.0, "current along z": 0.9}, "field along y": {"current along x": 2.9, "current along y": 1.5, "current along z": 0.89}, "field along z": {"current along x": 2.2, "current along y": 2.2, "current along z": 0.72}}}, "Fermi_surface": {"r²SCAN": {"rho_lambda_1e-16_ohm_m2": {"along a": 56.3, "along c": 33.7, "mean": 46.0}, "mean_speed_1e5_m_s": 5.49, "ballistic_conductance_1e15_S_m2": {"(0001)": 0.2, "(10-10)": 0.147, "(11-20)": 0.145, "(10-11)": 0.149}}, "PBEsol": {"rho_lambda_1e-16_ohm_m2": {"along a": 53.3, "along c": 34.1, "mean": 44.9}, "mean_speed_1e5_m_s": 5.34, "ballistic_conductance_1e15_S_m2": {"(0001)": 0.201, "(10-10)": 0.153, "(11-20)": 0.151, "(10-11)": 0.156}}, "LAK": {"rho_lambda_1e-16_ohm_m2": {"along a": 56.2, "along c": 33.7, "mean": 46.0}, "mean_speed_1e5_m_s": 5.37, "ballistic_conductance_1e15_S_m2": {"(0001)": 0.2, "(10-10)": 0.147, "(11-20)": 0.145, "(10-11)": 0.149}}, "HSE06": {"rho_lambda_1e-16_ohm_m2": {"along a": 61.8, "along c": 33.3, "mean": 48.1}, "mean_speed_1e5_m_s": 5.92, "ballistic_conductance_1e15_S_m2": {"(0001)": 0.199, "(10-10)": 0.137, "(11-20)": 0.135, "(10-11)": 0.139}}, "r²SCAN with spin–orbit coupling": {"rho_lambda_1e-16_ohm_m2": {"along a": 59.4, "along c": 34.4, "mean": 47.8}, "mean_speed_1e5_m_s": 5.3, "ballistic_conductance_1e15_S_m2": {"(0001)": 0.193, "(10-10)": 0.139, "(11-20)": 0.138, "(10-11)": 0.142}}}, "at_0_K": {"Hall_coefficient_1e-10_m3_C": {"r²SCAN": {"equal_mean_free_paths": {"field along a": -3.02, "field along c": -26.6, "mean": -10.9}, "equal_relaxation_times": {"field along a": -3.58, "field along c": -27.4, "mean": -11.5}}, "PBEsol": {"equal_mean_free_paths": {"field along a": -4.69, "field along c": -28.5, "mean": -12.6}, "equal_relaxation_times": {"field along a": -3.15, "field along c": -23.9, "mean": -10.1}}, "LAK": {"equal_mean_free_paths": {"field along a": -4.98, "field along c": -29.8, "mean": -13.2}, "equal_relaxation_times": {"field along a": -4.52, "field along c": -26.6, "mean": -11.9}}, "HSE06": {"equal_mean_free_paths": {"field along a": -6.34, "field along c": -35.8, "mean": -16.2}, "equal_relaxation_times": {"field along a": -4.67, "field along c": -28.7, "mean": -12.7}}, "r²SCAN with spin–orbit coupling": {"equal_mean_free_paths": {"field along a": -3.12, "field along c": -33.6, "mean": -13.3}, "equal_relaxation_times": {"field along a": -3.29, "field along c": -31.1, "mean": -12.6}}}, "largest_change_of_a_component_with_finer_meshes_and_sheets_in_r²SCAN": {"equal_mean_free_paths": {"1e-10_m3_C": 0.035, "percent_of_the_largest_component": 0.1}, "equal_relaxation_times": {"1e-10_m3_C": 0.043, "percent_of_the_largest_component": 0.2}}}, "copper_calculated_likewise": {"Hall_coefficient_at_295_K_1e-10_m3_C": {"with_the_phonons'_scattering": {"r²SCAN": -0.399, "PBEsol": -0.389, "RPBE": -0.477}, "equal_mean_free_paths": {"r²SCAN": -0.357, "PBEsol": -0.358, "LAK": -0.35, "HSE06": -0.375}, "equal_relaxation_times": {"r²SCAN": -0.452, "PBEsol": -0.453, "LAK": -0.444, "HSE06": -0.472}}, "transverse_magnetoresistance_at_100_T_nm_percent": {"r²SCAN": 0.027, "PBEsol": 0.027, "LAK": 0.027, "HSE06": 0.028}}, "structure_in_r²SCAN": {"conventional_cell": {"lengths_A": [6.8529, 6.8529, 29.185], "angles_deg": [90.0, 90.0, 120.0]}, "primitive_vectors_A": [[3.4264, 1.9783, 9.7283], [-3.4264, 1.9783, 9.7283], [0.0, -3.9565, 9.7283]], "fractional_sites": [["Rb", 0.1877, 0.1877, 0.1877], ["Rb", 0.8123, 0.8123, 0.8123], ["Rb", 0.3157, 0.3157, 0.3157], ["Rb", 0.6843, 0.6843, 0.6843], ["Au", 0.0, 0.0, 0.0], ["Au", 0.2125, 0.8063, 0.2125], ["Au", 0.2125, 0.2125, 0.8063], ["Au", 0.8063, 0.2125, 0.2125], ["Au", 0.7875, 0.1937, 0.7875], ["Au", 0.1937, 0.7875, 0.7875], ["Au", 0.7875, 0.7875, 0.1937], ["Sn", 0.4501, 0.4501, 0.4501], ["Sn", 0.5499, 0.5499, 0.5499]]}, "run_times": ["r²SCAN relaxation of the crystal, with a search for lower electronic states, in our DFT code (13 atoms): 308 s on 32 vCPUs (Intel Xeon).", "r²SCAN Fermi sheets at 295 K, with their orbits in a magnetic field, in our DFT code (13 atoms): 142 s on 16 vCPUs (Intel Xeon).", "r²SCAN Fermi sheets at 0 K, with their orbits in a magnetic field, in our DFT code, 2 runs (13 atoms): 72 to 181 s each on 16 vCPUs (Intel Xeon).", "PBEsol Fermi sheets at 295 K, with their orbits in a magnetic field, in our DFT code (13 atoms): 106 s on 16 vCPUs (AMD EPYC).", "PBEsol Fermi sheets at 0 K, with their orbits in a magnetic field, in our DFT code (13 atoms): 60 s on 16 vCPUs (Intel Xeon).", "LAK Fermi sheets at 295 K, with their orbits in a magnetic field, in our DFT code (13 atoms): 85 s on 16 vCPUs (Intel Xeon).", "LAK Fermi sheets at 0 K, with their orbits in a magnetic field, in our DFT code (13 atoms): 70 s on 16 vCPUs (AMD EPYC 9755).", "HSE06 Fermi sheets at 295 K, with their orbits in a magnetic field, in our DFT code (13 atoms): 176 s on 16 vCPUs (AMD EPYC).", "HSE06 Fermi sheets at 0 K, with their orbits in a magnetic field, in our DFT code (13 atoms): 276 s on 16 vCPUs (Intel Xeon).", "r²SCAN with spin–orbit coupling Fermi sheets at 295 K, with their orbits in a magnetic field, in our DFT code (13 atoms): 407 s on 16 vCPUs (Intel Xeon).", "r²SCAN with spin–orbit coupling Fermi sheets at 0 K, with their orbits in a magnetic field, in our DFT code (13 atoms): 462 s on 16 vCPUs (Intel Xeon)."]}